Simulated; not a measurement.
{"title": "Selective deposition: binding and first reactions of HfCl₄ [hafnium tetrachloride] on bare Rh(111)", "notation": "A star marks what is bound to the surface.", "series": [{"series": "Selective deposition: HfCl₄ [hafnium tetrachloride] on each surface", "what_changes": "the surface"}, {"series": "Selective deposition: each precursor on bare Rh(111)", "what_changes": "the precursor"}], "method": {"slab": "The slab was cut from the bulk crystal, with 4 atomic layers. The lowest 2 are held at the bulk's places. For this record DFT relaxed all but the 32 held atoms of the slab's 64 (Rh₆₄), in a periodic cell of 10.71 by 10.71 Å at 120° (0.99 nm²) that is 25 Å high.", "dft": "Plane-wave PAW DFT, with a cutoff of 510 eV (around which the plane waves fade out), a 3×3 mesh of k-points centred on Γ, Gaussian smearing of 0.2 eV and a dipole correction. Each gas is one molecule in a box, at the same cutoff. Structures were converged on r²SCAN+rVV10's own forces, to 0.03 eV/Å unless a doubt says otherwise, by our optimiser, in which a learned potential only chooses the next point. Each energy is then a single point with a search for lower electronic states, magnetic ones included. That search keeps the slab's magnetic order. The values in optB88-vdW, rev-vdW-DF2 and RPBE are such single points on r²SCAN+rVV10's structures, and not those methods' own minima or saddles. RPBE has no dispersion term, so can put a state that dispersion binds, as it does a large adsorbed molecule, far too high.", "search_for_poses": "Poses of the whole molecule were proposed by the learned potential PET-MAD-S 1.6.0 and another learned potential, from 208 starts and by brief heating. DFT relaxed 6 of the lowest. The bound state is the lowest that stayed whole, of those and of the reactions' own starts, and a lower one may exist.", "search_for_reactions": "The sorts of reaction were chosen by rule, from the molecule's groups and the face's sites. Each was searched with the potential PET-MAD (PET-MAD-S 1.6, learned from r²SCAN without spin), with D3(BJ) added, from many docked starts at a few sites of each kind and from the lowest poses, by climbing from half-made bonds and by driving them. DFT followed the likeliest paths of the likeliest sorts, going by their tops and by how firmly their products are held. A product is its own path's, and a lower one may lie at another site. A saddle has a negative curvature in DFT, and was followed down on both sides. No barrier was searched for between the gas, the bound state and a path's own start. A lower path, or another reaction altogether, may exist.", "warnings": "The optimiser's points go through the program's interface for dynamics, which can warn of a trajectory's energy whenever the search jumps to an unrelated structure. A real change of electronic state at a given structure shows against its single point, and is then listed as a doubt.", "states": "All of these are r²SCAN+rVV10's, unless a key names another method. An atom's number is its place in the cell, and a bonded neighbour is any atom within about 1.3 times the sum of the covalent radii, which at a saddle can be a mere contact. Energies count from the surface before the step, with any arriving gas far away. An imaginary wavenumber is from DFT's curvature along a direction that the optimiser's model gave, so its size is a lower limit. Atoms' moments are Hirshfeld's. Where a molecule has no bound empty level, its LUMO is a state of its box. A d band's centre is taken from 10 eV below the Fermi level to 5 eV above. The dipole is the whole cell's, and is positive where its positive end is on top. Lists of vibrations hold the other atoms still, and so can give a smaller imaginary one. Positions are those of the molecule and the atoms that hold it, with the vacuum along +z."}, "known_errors": ["This method's transition states missed our check against measurements: r²SCAN+rVV10 put 18 of 19, mostly of small molecules on silicon and metals, lower against the gas than experiments do, and was off by 0.38 eV on average (76% of their mean size, or 3.7 decades in a rate at 250 °C), and rev-vdW-DF2 by 0.30 eV (59%). A second check judged r²SCAN+rVV10's mean errors by pass marks that we fixed beforehand. Its measurements are mostly of small molecules, and its desorptions mostly of weakly bound ones, near 200 K. The 55 free-energy barriers to desorption from metals were 22% off, mostly too high, which passes, but is no better than guessing one value for all (rev-vdW-DF2 was 30% off, mostly too low, and misses). Without Au and Ag r²SCAN+rVV10's error is 32%, which would miss. The 31 on bare oxides and graphite were 18% off, which passes (rev-vdW-DF2 was 29% off, and misses). The 20 prefactors of desorption were 1.5 decades off, mostly too high, which only just passes, but is no better than guessing one value for all. The 16 free-energy barriers to a first reaction on metals were 26% off, mostly too low, which misses (rev-vdW-DF2 was 26% off, mostly too low, and misses). The 14 free-energy barriers to a layer's decomposition on metals were 51% off, mostly too high, which misses, and is no better than guessing one value for all (rev-vdW-DF2 was 50% off, and misses). The worst was four times too high, in a perfect layer that left its fragments no free site, and 3 more layers gave no value. The 10 chances that a precursor reacts at a collision were 4.2 decades off, too high in 8, which misses, and is no better than guessing one value for all (rev-vdW-DF2 was 4.0 decades off, too high in 8, and misses). About half of those references are our estimates from the dose that saturates a face, whereas the calculation is for its best site. The 12 chances that H₂ or CH₄ reacts at a collision with a metal were 1.6 decades off, too high in 12, which passes (rev-vdW-DF2 was 1.0 decades off, too high in 10, and passes). The 43 full layers' densities were 27% off, which misses. On metals the outcome was right for 42 of 43 molecules that react on heating, and 18 of 27 that leave whole, which misses. Another 5 of its slowest cases hadn't ended. No rate was checked for a precursor of Mo, Ru or Hf, on a native oxide, or for any precursor on a layer.", "In r²SCAN+rVV10, 39 bound states moved by 0.02 eV on average (1% of the binding), and by 0.2 eV at most. The tops of 34 fastest reactions moved by 0.11 eV (11% of the barrier): four were lower by 0.1 to 0.5 eV, and three were higher, the worst by 0.8 and 1.2 eV. Once a slower reaction's top fell by 0.5 eV, which made it the fastest. Both searches share their potentials and their rules for sites, so they can miss the same path.", "Outside the rates, energies are electronic ones, extrapolated to no smearing, with no zero-point, thermal or entropy terms and no spin–orbit coupling. They hold for this slab and coverage, and the slab's size wasn't varied for this case.", "The face is one ideal slab, without steps, defects or impurities other than any that its description names, and it carries one such molecule in each cell.", "These are calculated steps on ideal slabs, and no forecast of whether or where a film grows, even where the methods agree. A rule that we built on such steps called 22 of 50 published cases of selective deposition rightly (44%), where always saying “no selectivity” gets 25."], "doubts": ["Some of these results are doubtful; see the notes after them."], "binding": {"value": {"quantity": "adsorption energy, which is negative where it binds. With its sign turned it's the barrier to desorption, if none lies in the way of adsorption", "eV": {"r²SCAN+rVV10": -2.68, "optB88-vdW": -2.13, "rev-vdW-DF2": -2.13, "RPBE": -0.3}, "agreement": "The slab's 3 methods with dispersion agree on the sign, and span 0.55 eV, or 21% of r²SCAN+rVV10's value. RPBE, without dispersion, has the same sign as r²SCAN+rVV10."}, "relaxed_poses_above_the_lowest_in_r²SCAN+rVV10_eV": "0.00, 0.00, 0.00, 0.00, 0.10, 0.17. These are the relaxations' own energies, before any search for a lower magnetic state.", "held_by": "4 bonds between its Hf and the face's Rh and 3 bonds between its Cl and the face's Rh", "shortest_distances_Å": {"its Hf to the face's Rh": 2.47, "its Cl to the face's Rh": 2.41}, "its_most_stretched_bond": "Hf–Cl, by 9%", "states": {"the surface alone": {"bonded_neighbours_Å": {"Rh49": "9 Rh at 2.66 to 2.68", "Rh64": "9 Rh at 2.66 to 2.68"}, "bader_charges_e": {"Rh49": -0.05, "Rh64": -0.05}, "moments_muB": {"cell": 0.5, "Rh49": -0.46, "Rh64": -0.46}, "work_function_eV": 5.22, "d_band_centres_from_the_fermi_level_eV": {"Rh49": -1.95, "Rh64": -1.95}, "cell's_moment_by_method_muB": {"r²SCAN+rVV10": 0.5, "rev-vdW-DF2": 0.0, "optB88-vdW": 0.0, "RPBE": 0.0}, "dipole_e_Å": 0.01}, "the free molecule": {"bonded_neighbours_Å": {"Hf65": "Cl69 2.30, Cl66 2.30, Cl68 2.30, Cl67 2.30"}, "bader_charges_e": {"Hf65": 2.39}, "homo_lumo_gap_eV": {"r²SCAN+rVV10": 5.88}}, "the bound molecule": {"bonded_neighbours_Å": {"Rh49": "Cl69 2.44, 9 Rh at 2.66 to 2.79, Hf65 2.92", "Rh64": "Hf65 2.47, 9 Rh at 2.63 to 2.79", "Hf65": "Cl67 2.34, Cl69 2.50, Cl68 2.51, Cl66 2.51, Rh64 2.47, Rh49 2.92, Rh52 3.24, Rh61 3.28"}, "bader_charges_e": {"Rh49": -0.02, "Rh64": -0.4, "Hf65": 2.19, "sum over the atoms from the gas": -0.14}, "moments_muB": {"cell": 1.31, "Rh49": -0.17, "Rh64": -0.12, "Hf65": 0.01}, "work_function_eV": 5.51, "dipole_e_Å": -0.16}}, "vibrations": {"method": "r²SCAN+rVV10, harmonic, with imaginary wavenumbers written as negative", "moving_atoms": "Cl4Hf", "zero_point_energy_less_the_reactants_eV": 0.01, "wavenumbers_per_cm": [355, 274, 258, 247, 209, 195, 164, 142, 129, 102, 94, 49, 43, 35, 28]}, "positions_Å": "Rh49 0.02 6.24 12.58; Rh52 1.36 3.85 12.60; Rh61 -2.70 6.19 12.59; Rh64 -1.37 3.83 12.50; Hf65 -0.90 4.58 14.81; Cl66 -2.94 6.03 14.98; Cl67 -1.79 3.04 16.33; Cl68 1.38 3.56 14.99; Cl69 0.34 6.75 14.94"}, "notes_on_the_binding": ["In optB88-vdW the atoms' moments differ much from r²SCAN+rVV10's in the surface alone and the bound molecule.", "In rev-vdW-DF2 the atoms' moments differ much from r²SCAN+rVV10's in the surface alone and the bound molecule.", "In RPBE the atoms' moments differ much from r²SCAN+rVV10's in the surface alone and the bound molecule."], "reactions": [{"sort": "scission of its Hf–Cl bond", "equation": "HfCl₄ → HfCl₃* + Cl*", "reacting_bonds": {"where_the_path's_search_began": "with the molecule's Hf brought to a Rh atom bonded to nine Rh, and its Cl to a Rh atom bonded to nine Rh", "bonds_to_break": ["Hf65–Cl66"], "pairs_that_the_search_drew_together": ["Hf65–Rh64", "Cl66–Rh61"]}, "outcome": "One saddle was found on the path.", "values": [{"quantity": "barrier, from the bound molecule to the highest saddle", "eV": {"r²SCAN+rVV10": 0.21, "optB88-vdW": 0.23, "rev-vdW-DF2": 0.19, "RPBE": 0.23}, "agreement": "The slab's 3 methods with dispersion span 0.04 eV, or 19% of r²SCAN+rVV10's value."}, {"quantity": "energy of the highest saddle, from the reactants apart", "eV": {"r²SCAN+rVV10": -2.47, "optB88-vdW": -1.9, "rev-vdW-DF2": -1.93, "RPBE": -0.07}, "agreement": "The slab's 3 methods with dispersion agree on the sign, and span 0.57 eV, or 23% of r²SCAN+rVV10's value. RPBE, without dispersion, has the same sign as r²SCAN+rVV10."}, {"quantity": "reaction energy with all the products on the surface, from the reactants apart", "eV": {"r²SCAN+rVV10": -2.58, "optB88-vdW": -1.99, "rev-vdW-DF2": -2.04, "RPBE": -0.17}, "agreement": "The slab's 3 methods with dispersion agree on the sign, and span 0.59 eV, or 23% of r²SCAN+rVV10's value. RPBE, without dispersion, has the same sign as r²SCAN+rVV10."}], "notes": ["In optB88-vdW the atoms' moments differ much from r²SCAN+rVV10's in the surface before the step, the path's start, the saddle and the path's end.", "In rev-vdW-DF2 the atoms' moments differ much from r²SCAN+rVV10's in the surface before the step, the path's start, the saddle and the path's end.", "In RPBE the atoms' moments differ much from r²SCAN+rVV10's in the surface before the step, the path's start, the saddle and the path's end."], "states": [{"state": "the path's start", "is": "a minimum", "energy_eV": -2.68, "lengths_Å": {"Hf65–Cl66": 2.51, "Hf65–Rh64": 2.47, "Cl66–Rh61": 2.41}, "bonded_neighbours_Å": {"Rh61": "Cl66 2.41, 9 Rh at 2.67 to 2.73, Hf65 3.29", "Rh64": "Hf65 2.47, 9 Rh at 2.63 to 2.79", "Hf65": "Cl67 2.34, Cl69 2.51, Cl68 2.51, Cl66 2.51, Rh64 2.47, Rh49 2.92, Rh52 3.23, Rh61 3.29", "Cl66": "Rh61 2.41, Hf65 2.51"}, "bader_charges_e": {"Rh61": 0.07, "Rh64": -0.4, "Hf65": 2.19, "Cl66": -0.56, "sum over the atoms from the gas": -0.14}, "moments_muB": {"cell": 1.31, "Rh61": -0.18, "Rh64": -0.12, "Hf65": 0.01, "Cl66": -0.01}, "work_function_eV": 5.51, "dipole_e_Å": -0.16, "other_bonds_since_the_reactants": "Rh49–Hf65, Rh49–Cl69, Rh52–Hf65, Rh52–Cl68 and Rh61–Hf65 formed"}, {"state": "the saddle", "is": "a saddle", "energy_eV": -2.47, "lengths_Å": {"Hf65–Cl66": 3.17, "Hf65–Rh64": 2.44, "Cl66–Rh61": 2.42}, "imaginary_wavenumber_per_cm": 92, "bonded_neighbours_Å": {"Rh61": "Cl66 2.42, 9 Rh at 2.62 to 2.72", "Rh64": "Hf65 2.44, 9 Rh at 2.64 to 2.79", "Hf65": "Cl67 2.34, Cl69 2.42, Cl68 2.42, Rh64 2.44, Rh52 2.96, Rh49 2.97", "Cl66": "Rh61 2.42, Rh60 2.46, Rh57 2.83"}, "bader_charges_e": {"Rh61": 0.07, "Rh64": -0.39, "Hf65": 2.15, "Cl66": -0.49, "sum over the atoms from the gas": -0.11}, "moments_muB": {"cell": 1.52, "Rh61": -0.21, "Rh64": -0.1, "Hf65": 0.01, "Cl66": -0.02}, "work_function_eV": 5.34, "dipole_e_Å": -0.06, "other_bonds_since_the_reactants": "Rh49–Hf65, Rh49–Cl69, Rh52–Hf65, Rh52–Cl68, Rh57–Cl66 and Rh60–Cl66 formed"}, {"state": "the path's end", "is": "a minimum", "energy_eV": -2.58, "lengths_Å": {"Hf65–Cl66": 3.89, "Hf65–Rh64": 2.46, "Cl66–Rh61": 2.46}, "bonded_neighbours_Å": {"Rh61": "Cl66 2.46, 9 Rh at 2.62 to 2.74", "Rh64": "Hf65 2.46, 9 Rh at 2.64 to 2.78", "Hf65": "Cl67 2.33, Cl69 2.41, Cl68 2.41, Rh64 2.46, Rh52 2.79, Rh49 2.91", "Cl66": "Rh57 2.41, Rh60 2.45, Rh61 2.46"}, "bader_charges_e": {"Rh61": 0.07, "Rh64": -0.39, "Hf65": 2.13, "Cl66": -0.42, "sum over the atoms from the gas": -0.08}, "moments_muB": {"cell": 1.71, "Rh61": -0.23, "Rh64": -0.11, "Hf65": 0.01, "Cl66": -0.02}, "work_function_eV": 5.28, "dipole_e_Å": -0.03, "other_bonds_since_the_reactants": "Rh49–Hf65, Rh49–Cl69, Rh52–Hf65, Rh52–Cl68, Rh57–Cl66 and Rh60–Cl66 formed"}], "vibrations_at_its_top": {"method": "r²SCAN+rVV10, harmonic, with imaginary wavenumbers written as negative", "moving_atoms": "Cl4Hf", "zero_point_energy_less_the_reactants_eV": 0.0, "wavenumbers_per_cm": [362, 303, 298, 226, 177, 142, 127, 123, 100, 99, 67, 51, 35, 25, -87]}, "positions_Å": {"the saddle": "Rh49 0.01 6.25 12.61; Rh52 1.37 3.85 12.62; Rh57 -5.39 6.21 12.51; Rh60 -4.01 3.84 12.55; Rh61 -2.67 6.20 12.51; Rh64 -1.36 3.82 12.48; Hf65 -0.63 4.31 14.76; Cl66 -3.65 5.27 14.52; Cl67 -1.67 2.97 16.37; Cl68 1.66 3.59 15.05; Cl69 -0.22 6.67 15.08", "the path's end": "Rh49 0.01 6.24 12.62; Rh52 1.39 3.83 12.61; Rh57 -5.40 6.22 12.53; Rh60 -4.02 3.83 12.53; Rh61 -2.67 6.21 12.52; Rh64 -1.36 3.83 12.51; Hf65 -0.38 4.28 14.73; Cl66 -4.08 5.43 14.38; Cl67 -1.70 3.22 16.33; Cl68 1.87 3.48 15.06; Cl69 -0.17 6.65 15.09"}}], "rates": {"about": "Rates are by transition-state theory, from each named method's energies on r²SCAN+rVV10's structures, with a value for each temperature. The spread is the range of the methods' logarithms. rev-vdW-DF2 and optB88-vdW are close kin, so their agreement shows little. Gases are ideal, with their translation, rigid rotation, symmetry number and spin. Calculated vibrations are r²SCAN+rVV10's harmonic ones, of the whole molecule and of the surface's light atoms that it engages. A small imaginary one counts as real, and any under 50 cm⁻¹ is raised to that. Every site is taken to cover 0.2 nm², to match the calculated one, to ignore its neighbours and to trap each molecule that strikes it while it's empty. Desorption follows from that by detailed balance. “At once” marks a constant over kT/h, about 10¹³ s⁻¹, where this theory fails and no spread is given. A reaction's rate is how fast an unreacted site is converted for good, if that were its only reaction. A product can fall back until its by-product leaves, or until a further step uses it up, which is assumed to take a second. Only the time that a site spends unreacted is counted, so a rate can exceed that step's. The rate includes the wait for a molecule, so it can't exceed the collisions, and methods that all reach that limit may still differ on the barrier. Tunnelling, other conformers and a weakly bound molecule's free gliding are left out, so the spread isn't the whole error. These are single steps on an ideal face, and not rates of growth.", "celsius": [150, 250, 350, 450], "gas_pressure_Pa": 10, "log10_collisions_with_a_site_per_second": [4.2, 4.1, 4.1, 4.0], "the_whole_molecule": {"vibrations": "calculated", "entropy_of_adsorption_J_per_mol_K_at_250_C_and_1_bar": -176, "desorption": {"log10_prefactor_per_second_at_250_C": 17.1, "arrhenius_activation_energy_eV_at_250_C": {"r²SCAN+rVV10": 2.57, "rev-vdW-DF2": 2.02, "optB88-vdW": 2.03}, "log10_rate_constant_per_second": {"r²SCAN+rVV10": [-13.5, -7.7, -3.7, -0.9], "rev-vdW-DF2": [-7.0, -2.4, 0.7, 3.0], "optB88-vdW": [-7.1, -2.4, 0.7, 2.9], "spread": [6.5, 5.3, 4.4, 3.9]}}, "log10_share_of_sites_taken_if_it_did_not_react": {"r²SCAN+rVV10": [0.0, 0.0, 0.0, 0.0], "rev-vdW-DF2": [0.0, 0.0, 0.0, 0.0], "optB88-vdW": [0.0, 0.0, 0.0, 0.0], "spread": [0.0, 0.0, 0.0, 0.0]}}, "reactions": [{"equation": "HfCl₄ → HfCl₃* + Cl*", "note": "By r²SCAN+rVV10 at 150 °C its product mostly falls back, so its rate rests on the assumed further step, and would be higher if that is quicker, as when its parts move apart on the metal or one of them desorbs.", "vibrations": "calculated", "over_its_transition_state_from_the_bound_molecule": {"log10_prefactor_per_second_at_250_C": 12.7, "arrhenius_activation_energy_eV_at_250_C": {"r²SCAN+rVV10": 0.2, "rev-vdW-DF2": 0.19, "optB88-vdW": 0.23}, "log10_rate_constant_per_second": {"r²SCAN+rVV10": [10.3, 10.8, 11.1, 11.3], "rev-vdW-DF2": [10.5, 10.9, 11.2, 11.4], "optB88-vdW": [10.0, 10.5, 10.9, 11.1], "spread": [0.5, 0.4, 0.3, 0.3]}}, "log10_reverse_rate_constant_per_second": {"r²SCAN+rVV10": [11.0, 11.2, 11.4, 11.5], "rev-vdW-DF2": [11.0, 11.2, 11.4, 11.5], "optB88-vdW": [11.2, 11.4, 11.6, 11.7], "spread": [0.2, 0.2, 0.2, 0.2]}, "log10_rate_of_first_reaching_its_product_per_site_per_second": {"r²SCAN+rVV10": [4.2, 4.1, 4.1, 4.0], "rev-vdW-DF2": [4.2, 4.1, 4.1, 4.0], "optB88-vdW": [4.2, 4.1, 4.1, 4.0], "spread": [0.0, 0.0, 0.0, 0.0]}, "log10_rate_per_site_per_second": {"r²SCAN+rVV10": [-0.7, -0.4, -0.3, -0.2], "rev-vdW-DF2": [-0.5, -0.3, -0.2, -0.1], "optB88-vdW": [-1.2, -0.9, -0.7, -0.6], "spread": [0.7, 0.6, 0.5, 0.5]}}]}, "notes_on_the_results": {"doubts": ["In r²SCAN+rVV10 this slab is slightly lower with weak magnetic moments, which are probably an artefact of the functional."]}, "run_times": ["placing of the adsorbate's starts, by geometry alone: 2 s on 4 vCPUs (AMD EPYC).", "relaxations with a learned potential, and not DFT, 2 runs (69 atoms): 3 to 22 s each on one shared H100.", "anneals by molecular dynamics, and relaxations with a learned potential, and not DFT, 2 runs (69 atoms): 16 to 49 s each on one shared H100.", "search for poses with the learned potential PET-MAD-S 1.6.0 and D3 (69 atoms): 878 s on 16 vCPUs (AMD EPYC).", "r²SCAN+rVV10 relaxation, with the learned potential PET-MAD choosing the steps, 9 runs (64 to 69 atoms): 111 to 2,086 s each on 16 vCPUs (AMD EPYC, Intel Xeon).", "r²SCAN+rVV10 single point, with a search for lower electronic states, 7 runs (64 to 69 atoms): 342 to 1,577 s each on 16 vCPUs (AMD EPYC, Intel Xeon).", "r²SCAN+rVV10 relaxation of a molecule in the DFT code, with the learned potential PET-MAD choosing the steps (5 atoms): 25 s on 8 vCPUs (AMD EPYC).", "r²SCAN+rVV10 single point of a molecule in the DFT code, with a search for lower electronic states (5 atoms): 30 s on 8 vCPUs (AMD EPYC).", "search for the step's paths with the learned potential PET-MAD and D3(BJ) (69 atoms): 2,492 s on 16 vCPUs (AMD EPYC).", "r²SCAN+rVV10 search for saddles and their ends in the DFT code, with the learned potential PET-MAD choosing the steps (69 atoms): 9,575 s on 32 vCPUs (Intel Xeon).", "rev-vdW-DF2 single point of a molecule in the DFT code, with a search for lower electronic states (5 atoms): 24 s on 8 vCPUs (AMD EPYC).", "optB88-vdW single point of a molecule in the DFT code, with a search for lower electronic states (5 atoms): 24 s on 8 vCPUs (AMD EPYC).", "RPBE single point of a molecule in the DFT code, with a search for lower electronic states (5 atoms): 12 s on 8 vCPUs (AMD EPYC).", "rev-vdW-DF2 single point, with a search for lower electronic states, 2 runs (64 to 69 atoms): 149 to 691 s each on 16 vCPUs (AMD EPYC, Intel Xeon).", "optB88-vdW single point, with a search for lower electronic states, 2 runs (64 to 69 atoms): 306 to 313 s each on 16 vCPUs (AMD EPYC, Intel Xeon).", "RPBE single point, with a search for lower electronic states, 2 runs (64 to 69 atoms): 156 to 437 s each on 16 vCPUs (AMD EPYC, Intel Xeon).", "rev-vdW-DF2 single points on 3 structures in the DFT code, with a search for lower electronic states (69 atoms): 749 s on 16 vCPUs (AMD EPYC).", "optB88-vdW single points on 3 structures in the DFT code, with a search for lower electronic states (69 atoms): 825 s on 16 vCPUs (AMD EPYC).", "RPBE single points on 3 structures in the DFT code, with a search for lower electronic states (69 atoms): 1,133 s on 16 vCPUs (Intel Xeon).", "r²SCAN+rVV10 force constants by finite differences in the DFT code, 3 runs (69 atoms): 2,570 to 4,235 s each on 16 vCPUs (AMD EPYC, Intel Xeon).", "r²SCAN+rVV10 force constants by finite differences in the DFT code (5 atoms): 136 s on 8 vCPUs (Intel Xeon)."]}